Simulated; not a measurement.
{"formula": "Tl3Tm2ScS6", "space_group": "C2/m", "property": "effective masses", "method": {"name": "r²SCAN without spin–orbit coupling or phonons, as the bare bands' conductivity masses, averaged over each edge's carriers at 300 K", "program": "Our DFT code and BoltzTraP2 26.3.1", "known_error": "We have no test with 4f electrons in the core, and in our tests against HSE06 with spin–orbit coupling, r²SCAN's mean masses were 8% off for the electrons of 12 semiconductors and 13% off for the holes of nine, which were mostly too light."}, "notes": ["A carrier's mass is the harmonic mean over directions.", "The distance to the next band is the least at one k-point, among the states within 0.1 eV of the edge.", "Spin–orbit coupling on its heavy atoms can change the masses markedly.", "Real 4f levels, which are left out, can lie within the gap, and then take the place of a band edge.", "Coordinates of k are in the reciprocal axes of the conventional cell.", "The remaining notes are on the crystal's structure and ground state.", "Tm is calculated as trivalent, with its 4f electrons held in the core, so their moment and levels are left out. Its PAW file is pslibrary's, regenerated with an added f projector that was set by agreement with VASP.", "Tm's empty 4f level may really lie below the conduction band, and narrow the gap.", "The gap in r²SCAN is typically 20 to 30% too narrow, by our tests.", "With spin–orbit coupling a gap in r²SCAN is usually too narrow, so it needn't be nearer the real one than the gap without.", "The ground state's values with spin–orbit coupling are our DFT code's without it, plus the changes that VASP finds in r²SCAN, since our DFT code can't add it with our PAW files that hold 4f electrons in the core."], "caution": "The crystal's structure or ground state is in some doubt; see the notes after the results.", "structure": {"cell": {"a": 6.756, "b": 11.699, "c": 7.828, "beta": 106.75}, "sites": [["Tl", "2a", 0, 0, 0], ["Tl", "4g", 0, 0.3317, 0], ["Tm", "4h", 0, 0.1666, 0.5], ["Sc", "2d", 0, 0.5, 0.5], ["S", "4i", 0.2405, 0, 0.6945], ["S", "8j", 0.2262, 0.338, 0.6922]], "relaxed_in": "r²SCAN", "starting_structure": "a calculated one from the Alexandria database"}, "values": {"electron_mass_mₑ": 0.88, "electron_masses_by_direction_mₑ": {"at 9° from the normal to the ab plane": 0.77, "at 9° from a": 0.91, "along b": 0.98}, "electron_density_of_states_mass_mₑ": 1.5, "effective_density_of_conduction_states_at_300_K_per_cm3": 4.8e+19, "conduction_bottom_at": "zone-boundary point k = (0, 1, 0)", "distance_to_the_next_conduction_band_eV": 0.3, "hole_mass_mₑ": 0.37, "hole_masses_by_direction_mₑ": {"normal to the ab plane": 0.19, "along b": 0.73, "along a": 0.73}, "hole_density_of_states_mass_mₑ": 0.45, "effective_density_of_valence_states_at_300_K_per_cm3": 7.6e+18, "valence_top_at": "zone-boundary point k = (0, 0, 0.5)", "distance_to_the_next_valence_band_eV": 0.92}, "ground_state": {"method": "r²SCAN", "program": "our DFT code", "energy_above_hull_meV_per_atom": 4, "magnetic_order_without_4f_moments": "none"}, "notes_on_the_results": {"notes": ["The remaining notes are on the crystal's structure and ground state.", "The ground state's band edges weren't searched for again with spin–orbit coupling, so its gap with that may be too wide."]}, "run_times": {"this_property": ["Our DFT code, r²SCAN single point with band energies (12 atoms, 32 k-points, bands at 55 k-points): 30 s on 4 vCPUs (Intel Xeon).", "Our DFT code, r²SCAN single point with band energies, 5 runs (12 atoms, 32 k-points): from 10 s (bands at 92 k-points) to 27 s (bands at 255 k-points) on 16 vCPUs (Intel Xeon), summing to 99 s.", "BoltzTraP2, band interpolation and Boltzmann transport (12 atoms, 3 bands, 646 irreducible k-points): 52 s on 4 vCPUs (AMD EPYC).", "Together these used 32 vCPU-minutes."]}}